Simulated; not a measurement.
{"formula": "Pt9Ga2Sb", "space_group": "P4/mmm", "property": "Mössbauer parameters", "of": {"nucleus": "121Sb"}, "method": {"name": "r²SCAN", "program": "dft", "known_error": "In our tests its isomer shifts missed 16 measured ones by 0.5 mm/s on average, and its quadrupole couplings missed 83 measured ones of various elements, three of them Sb's, by 10% in the median."}, "notes": ["The parameters are for atoms at rest. Velocities are for the γ ray of 37.13 keV. The coupling is eQVzz, for the ground level's tabulated quadrupole moment Q of −543 mb (Stone, IAEA, INDC(NDS)-0833, 2021).", "The isomer shift is against InSb, from the density at the nucleus by a straight line that is fitted to the measured shifts of 16 sites. In our tests that line put InSb itself at +0.47 mm/s, and not at zero. How well it ranks similar crystals hasn't been tested.", "Spin–orbit coupling is left out, which can move the gradients at and beside Pt and Sb. In our tests it moved some heavy elements' by next to nothing, and Bi's in Bi₂Se₃ by over half."], "structure": {"cell": {"a": 3.957, "c": 11.861}, "sites": [["Pt", "1a", 0, 0, 0], ["Pt", "2e", 0, 0.5, 0.5], ["Pt", "2g", 0, 0, 0.3367], ["Pt", "4i", 0, 0.5, 0.175], ["Ga", "2h", 0.5, 0.5, 0.3425], ["Sb", "1c", 0.5, 0.5, 0]], "relaxed_in": "r²SCAN", "starting_structure": "a calculated one from the Alexandria database"}, "values": {"sites": {"Sb": {"isomer_shift_mm_per_s": 0.36, "quadrupole_coupling_mm_per_s": -1.8, "Vzz_1e21_V_per_m2": 4.11, "asymmetry": 0, "Vzz_axis": "along c"}}}, "ground_state": {"method": "r²SCAN", "program": "dft", "energy_above_hull_meV_per_atom": 28, "magnetic_order": "none"}, "notes_on_the_results": {"notes": ["By Löwdin's projections, Sb's valence shell holds 1.68 s and 3.03 p electrons, of which the p orbital along the axis of Vzz holds 0.99 electrons, and the two across it 1.02 each on average. These counts move charge from anions to cations, so they compare only between sites with like neighbours, and to about 0.03 electron. In our tests an imbalance of under 0.2 electron followed the gradient poorly. In a few test crystals an s electron was worth about −19 mm/s of shift, and a p electron +1."]}, "run_times": {"this_property": ["r²SCAN single point with electric field gradients (12 atoms, 1,014 k-points): 17 s on 16 vCPUs (AMD EPYC).", "r²SCAN single point with electric field gradients (12 atoms, 486 k-points): 26 s on 4 vCPUs (AMD EPYC).", "r²SCAN single point (12 atoms, 486 k-points): 36 s on 4 vCPUs (AMD EPYC).", "Together these used 8.7 vCPU-minutes."]}}